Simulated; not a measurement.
{"formula": "Be3Al2Si6O18", "space_group": "P6/mcc", "property": "the electronic and static permittivities, Born charges and optical vibrations at Γ", "method": {"name": "the dielectric response, starting from the crystal as relaxed in PBEsol", "program": "our DFT code", "run_in": "PBEsol", "as_run": ["Our DFT code calculated the response to a field and the vibrations at Γ by perturbation theory in PBEsol, for the relaxed crystal."], "by_quantity": ["birefringence: PBEsol, of the electrons alone, at long wavelengths; in size", "refractive index: PBEsol, of the electrons alone, at long wavelengths"], "in_general": "Perturbation theory gives the electronic permittivity and, except in most magnets, the Born charges. Where it can't take the ground state's functional, another stands in. Harmonic vibrations give the ions' part. Against measurements, r²SCAN's electronic permittivity was typically 5% off (HSE06's 2%), at worst 31% high or 66% low, and the top frequency 3%. Across 120 crystals, r²SCAN's static permittivity was typically 4% off below 20, and 21% above. Our DFT code gives the electrons' response and force constants. A repeat uses VASP. Our own scripts take slopes where runs give only forces or Berry phases, impose symmetry and sum rules, find the modes, and apply Gonze and Lee's formulas."}, "notes": ["Our DFT code calculated the response to a field and the vibrations at Γ by perturbation theory in PBEsol, for the relaxed crystal."], "structure": {"cell": {"a": 9.239, "c": 9.244}, "sites": [["Be", "6f", 0.5, 0, 0.25], ["Al", "4c", "1/3", "2/3", 0.25], ["Si", "12l", 0.1156, 0.3885, 0], ["O", "12l", 0.0739, 0.7636, 0], ["O", "24m", 0.1452, 0.4994, 0.1458]], "relaxed_in": "PBEsol", "starting_structure": "a measured one from the Crystallography Open Database"}, "values": {"electronic_permittivity": 2.55, "static_permittivity": 5.5, "refractive_index": 1.598, "birefringence": 0.002, "lowest_optical_vibration_at_Γ_in_cm⁻¹": 123, "highest_vibration_at_Γ_without_the_longitudinal_shift_in_cm⁻¹": 1229, "highest_vibration_at_Γ_with_the_longitudinal_shift_in_cm⁻¹": 1267}, "notes_on_the_results": {"notes": ["Electronic permittivity ε∞, with the ions held: 2.56 in the plane of a and b and 2.55 along c, with a mean of 2.55. Well below the gap and above the vibrations, the mean gives a refractive index of 1.598, and the birefringence is 0.002, with the lower index for a field along c.", "Born charges in e, as means over directions: Be +1.88 (principal values +1.26, +2.14 and +2.22), Al +3.03, Si +3.36 (principal values +3.01, +3.09 and +3.99), O1 −1.78 (principal values −3.30, −1.03 and −1.02), O2 −1.76 (principal values −2.41, −1.81 and −1.07).", "Static permittivity, with the ions free and the cell held: 5.44 in the plane of a and b and 5.69 along c, with a mean of 5.52. Of the 2.97 that the ions add to the mean, 0.55 comes from the vibration at 467 cm⁻¹ (kinetic energy 66% O, 17% Si and 14% Al), 0.42 from that at 499 cm⁻¹ (63% O and 25% Al) and 0.29 from that at 349 cm⁻¹ (67% Al and 27% O). The lowest vibration that adds 0.1 or more is at 245 cm⁻¹ (68% O and 15% Al), and adds 0.11. The polar vibrations' mean frequency, weighted by what each adds and taken over inverse squares, is 478 cm⁻¹. That leaves out those under 245 cm⁻¹, which together add only 0.06.", "Optical vibrations at Γ, without the longitudinal shift, run from 123 to 1229 cm⁻¹, and number 171. The lowest one's kinetic energy is 82% O, and the highest one's 80% O and 16% Si. With the field that a long polar wave brings, the highest frequency in any direction is 1267 cm⁻¹, and that vibration's kinetic energy is 71% O and 26% Si."]}, "run_times": {"this_calculation": ["Our DFT code, PBEsol DFPT Γ-point phonons, permittivity and Born charges with their ground state (58 atoms, 3×3×3 k-mesh): 4.7 min on 16 vCPUs (AMD EPYC)."]}}